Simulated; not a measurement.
{"material": "amorphous Ti₀.₆Al₀.₄O₁.₈ on Si", "family": "amorphous insulators on silicon, germanium and other cubic channels", "design": {"channel": "Si", "host": "Ti", "guest": "Al", "share": 0.4, "nitrogen": 0}, "what": "one periodic stack of amorphous Ti₀.₆Al₀.₄O₁.₈ and Si(001), with two interfaces", "formula": "Al18Ti27O97Si88", "method": "A stack is periodic, with two abrupt interfaces on Si(001), and has no native oxide, interlayer, hydrogen or fixed charge. The insulator has just enough extra anions to take the electrons of the faces' cut bonds. The insulator was melted and quenched between the faces by the learned potential PET-MAD, with every mass set to 25 u, under restraints that keep the channel whole, its back bonds free of anions, the anions apart and the film unpolarised. Then r²SCAN relaxed it for up to about eight steps at one k-point, with the channel's inner planes held, and lined up the two sides by the potentials at their atoms. The insulator's edges are medians over 6 cells of the glass alone, which PET-MAD quenched and r²SCAN relaxed. They are from PBE0 with 1/ε∞ of exact exchange, in one snapshot of PET-MAD's zero-point and 300 K vibrations. The channel's edges are HSE06's at r²SCAN's lattice, with the valence edge raised as spin–orbit coupling raises r²SCAN's. The code is our DFT code, but for the channel's lattice and spin–orbit shift and the glass's ε∞, which are VASP's.", "check_against_measurements": {"summary": "This method failed its check, against internal photoemission from one group on 12 channels and photoemission from seven groups on silicon. Between channels, a change in the insulator's conduction edge over the channel's valence edge was 0.68 eV off (root mean square), where 0.5 was allowed and predicting no change gives 0.70. A change of insulator was 0.69 eV off for electrons, against 0.64, and 0.87 for holes, against 0.92. Without silica, both were about twice as far off as predicting no change. Against internal photoemission, the conduction edges of insulators other than silica lay 0.5 eV too low on silicon, on average, and 0.5 eV too high on germanium. Barriers for holes were 0.7 eV too high on average, and Al₂O₃'s and HfO₂'s on silicon 0.9 to 2.3 eV too high. Nine of the alloy channels weren't compared, SiGe among them. The channel's gap, which the barrier for electrons subtracts, is unchecked, as are the density, the permittivity and the bonds.", "properties": {}}, "caveats": ["The potential feels no long-range field, and it sets where the ions near the interface end up, and so the interface's dipole. Melting eight pairs again in r²SCAN moved their mean barriers by up to 0.7 eV, and the standard errors leave that out.", "A stack has a gap if r²SCAN gives it over 0.3 eV at its one k-point. The others are averaged in, and the mean is unsound if they are the majority.", "By our own rule, a cell is partly crystallised if its cations' strongest Bragg peak is over half a perfect crystal's. Glassy ones have 0.15 to 0.4 of it, and some lie between.", "The hybrid's gaps of these glasses can miss those of real films by about 2 eV either way. Silica's is 9.9 eV against a measured 8.9 (Afanas'ev and Stesmans, 2000)."], "against_photoemission": "This very pair wasn't compared. In the check's TiO₂ on Si, the barrier for holes is 1.13 eV above one group's measured value. This design may miss by another amount.", "this_stack": {"electron_barrier_ev": null, "hole_barrier_ev": null, "r2scan_gap_at_one_k_point_ev": 0.083}, "mean_of_all_stacks": {"electron_barrier_ev": null, "hole_barrier_ev": null, "percent_with_a_gap": 20.0}, "partly_crystallised": false, "strongest_bragg_peak_of_the_cations": 0.272, "mean_atom_of_the_channel_faces": {"bonds_to_insulator_anions": 2.0, "bonds_to_insulator_cations": 0.0, "bonds_along_the_face": 0.0, "share_with_under_four_bonds": 0.0}, "largest_force_left_ev_angstrom": 0.104, "quench_ps": 14.1, "structure_from_learned_potential": {"lattice_angstrom": [[10.88, 0.0, 0.0], [0.0, 10.88, 0.0], [0.0, 0.0, 31.59]], "sites_fractional": [["Si", 0.0208, 0.0151, 0.4317], ["Si", 0.2287, 0.2225, 0.4348], ["Si", 0.0127, 0.5193, 0.4358], ["Si", 0.225, 0.7198, 0.4303], ["Si", 0.5131, 0.021, 0.431], ["Si", 0.7266, 0.2222, 0.431], ["Si", 0.5378, 0.5078, 0.4344], ["Si", 0.7278, 0.7299, 0.427], ["Si", 0.122, 0.3731, 0.3927], ["Si", 0.3716, 0.1263, 0.3881], ["Si", 0.1245, 0.8698, 0.3882], ["Si", 0.3764, 0.6105, 0.392], ["Si", 0.6297, 0.3694, 0.3868], ["Si", 0.8746, 0.1198, 0.3889], ["Si", 0.6182, 0.8754, 0.3874], ["Si", 0.8766, 0.6215, 0.388], ["Si", 0.9984, 0.2507, 0.3465], ["Si", 0.2495, 0.9975, 0.3451], ["Si", 0.9975, 0.7496, 0.3446], ["Si", 0.2488, 0.4937, 0.3468], ["Si", 0.4973, 0.2507, 0.3447], ["Si", 0.7493, 0.9972, 0.3449], ["Si", 0.4932, 0.7451, 0.3462], ["Si", 0.7519, 0.4978, 0.3444], ["Si", 0.125, 0.125, 0.3013], ["Si", 0.375, 0.375, 0.3013], ["Si", 0.125, 0.625, 0.3013], ["Si", 0.375, 0.875, 0.3013], ["Si", 0.625, 0.125, 0.3013], ["Si", 0.875, 0.375, 0.3013], ["Si", 0.625, 0.625, 0.3013], ["Si", 0.875, 0.875, 0.3013], ["Si", 0.0, 0.0, 0.2583], ["Si", 0.25, 0.25, 0.2583], ["Si", 0.0, 0.5, 0.2583], ["Si", 0.25, 0.75, 0.2583], ["Si", 0.5, 0.0, 0.2583], ["Si", 0.75, 0.25, 0.2583], ["Si", 0.5, 0.5, 0.2583], ["Si", 0.75, 0.75, 0.2583], ["Si", 0.125, 0.375, 0.2152], ["Si", 0.375, 0.125, 0.2152], ["Si", 0.125, 0.875, 0.2152], ["Si", 0.375, 0.625, 0.2152], ["Si", 0.625, 0.375, 0.2152], ["Si", 0.875, 0.125, 0.2152], ["Si", 0.625, 0.875, 0.2152], ["Si", 0.875, 0.625, 0.2152], ["Si", 0.0, 0.25, 0.1722], ["Si", 0.25, 0.0, 0.1722], ["Si", 0.0, 0.75, 0.1722], ["Si", 0.25, 0.5, 0.1722], ["Si", 0.5, 0.25, 0.1722], ["Si", 0.75, 0.0, 0.1722], ["Si", 0.5, 0.75, 0.1722], ["Si", 0.75, 0.5, 0.1722], ["Si", 0.125, 0.125, 0.1291], ["Si", 0.375, 0.375, 0.1291], ["Si", 0.125, 0.625, 0.1291], ["Si", 0.375, 0.875, 0.1291], ["Si", 0.625, 0.125, 0.1291], ["Si", 0.875, 0.375, 0.1291], ["Si", 0.625, 0.625, 0.1291], ["Si", 0.875, 0.875, 0.1291], ["Si", 0.9909, 0.0092, 0.0863], ["Si", 0.24, 0.2579, 0.0844], ["Si", 0.9988, 0.5036, 0.0839], ["Si", 0.2464, 0.7554, 0.0858], ["Si", 0.4946, 0.004, 0.0844], ["Si", 0.7474, 0.2524, 0.0837], ["Si", 0.5023, 0.4983, 0.0875], ["Si", 0.7476, 0.7555, 0.0868], ["Si", 0.1232, 0.3906, 0.036], ["Si", 0.3572, 0.1238, 0.0424], ["Si", 0.118, 0.887, 0.0453], ["Si", 0.3796, 0.6279, 0.0472], ["Si", 0.6202, 0.3769, 0.0404], ["Si", 0.8685, 0.1295, 0.0383], ["Si", 0.6298, 0.8836, 0.0427], ["Si", 0.8769, 0.6386, 0.043], ["Si", 0.0085, 0.2432, 0.995], ["Si", 0.2075, 0.0252, 0.9957], ["Si", 0.9865, 0.7832, 0.9996], ["Si", 0.2857, 0.503, 0.9958], ["Si", 0.4619, 0.2675, 0.0023], ["Si", 0.765, 0.9804, 0.9933], ["Si", 0.5173, 0.7388, 0.0052], ["Si", 0.7287, 0.5353, 0.0032], ["O", 0.7149, 0.8964, 0.6232], ["O", 0.3851, 0.7174, 0.5423], ["O", 0.345, 0.0131, 0.6716], ["O", 0.8165, 0.6059, 0.6191], ["O", 0.1273, 0.1111, 0.7854], ["O", 0.0239, 0.0606, 0.5881], ["Al", 0.698, 0.0423, 0.6497], ["Al", 0.702, 0.4632, 0.7777], ["Ti", 0.2127, 0.4901, 0.8026], ["O", 0.447, 0.7864, 0.9638], ["O", 0.3819, 0.9981, 0.824], ["O", 0.0873, 0.3698, 0.8087], ["O", 0.7479, 0.0159, 0.5245], ["Ti", 0.8073, 0.3635, 0.9236], ["O", 0.4193, 0.2356, 0.8223], ["O", 0.9451, 0.2947, 0.951], ["O", 0.447, 0.9722, 0.4736], ["Al", 0.1534, 0.834, 0.9236], ["O", 0.6958, 0.0197, 0.9502], ["Al", 0.8289, 0.7276, 0.7658], ["O", 0.0249, 0.8703, 0.8919], ["O", 0.438, 0.4965, 0.6732], ["Al", 0.3407, 0.315, 0.8656], ["O", 0.9433, 0.8488, 0.638], ["O", 0.322, 0.4702, 0.8467], ["Ti", 0.5342, 0.4842, 0.8632], ["O", 0.1284, 0.721, 0.6823], ["O", 0.549, 0.0921, 0.8886], ["Ti", 0.2428, 0.8786, 0.6755], ["O", 0.1846, 0.3959, 0.6695], ["O", 0.9894, 0.7689, 0.7546], ["O", 0.5816, 0.5695, 0.557], ["O", 0.8771, 0.0492, 0.7693], ["O", 0.8126, 0.5825, 0.7939], ["O", 0.5907, 0.0677, 0.6898], ["O", 0.2834, 0.7749, 0.8918], ["Al", 0.8002, 0.4403, 0.6015], ["O", 0.1947, 0.265, 0.8797], ["Al", 0.4018, 0.6396, 0.6497], ["O", 0.1128, 0.1391, 0.9845], ["O", 0.1899, 0.8729, 0.8171], ["O", 0.2995, 0.4048, 0.7654], ["Ti", 0.8703, 0.8294, 0.8826], ["O", 0.2845, 0.2614, 0.4808], ["Ti", 0.5598, 0.3917, 0.6843], ["O", 0.6922, 0.4187, 0.645], ["Ti", 0.5439, 0.7226, 0.5678], ["O", 0.2214, 0.3018, 0.5863], ["O", 0.7643, 0.9578, 0.8651], ["O", 0.0525, 0.6128, 0.8325], ["Ti", 0.0234, 0.3391, 0.6757], ["O", 0.7094, 0.7916, 0.556], ["O", 0.2224, 0.9401, 0.5351], ["O", 0.4668, 0.3381, 0.5522], ["O", 0.9856, 0.2767, 0.5374], ["O", 0.9384, 0.3542, 0.6162], ["Ti", 0.846, 0.8917, 0.5088], ["O", 0.9229, 0.4774, 0.6899], ["O", 0.9635, 0.962, 0.4756], ["Al", 0.6284, 0.9465, 0.9029], ["Al", 0.8725, 0.3576, 0.5081], ["O", 0.9333, 0.4216, 0.8744], ["Al", 0.7623, 0.2221, 0.8306], ["O", 0.9936, 0.2662, 0.7259], ["O", 0.6274, 0.627, 0.4416], ["O", 0.5329, 0.4407, 0.4797], ["Al", 0.3815, 0.843, 0.8487], ["O", 0.9296, 0.1903, 0.835], ["O", 0.3717, 0.382, 0.9893], ["Ti", 0.7878, 0.5557, 0.6808], ["Ti", 0.3607, 0.876, 0.5122], ["O", 0.849, 0.0784, 0.6635], ["Ti", 0.9957, 0.7927, 0.6938], ["Al", 0.3814, 0.6887, 0.9263], ["Ti", 0.0443, 0.3018, 0.8581], ["O", 0.5131, 0.6198, 0.9007], ["O", 0.716, 0.7993, 0.9206], ["O", 0.6696, 0.4929, 0.7217], ["Al", 0.5067, 0.0977, 0.8359], ["O", 0.4307, 0.2733, 0.6543], ["O", 0.8239, 0.7038, 0.7069], ["Ti", 0.6457, 0.9746, 0.5684], ["O", 0.7562, 0.4047, 0.5482], ["Al", 0.589, 0.2233, 0.9195], ["Ti", 0.9783, 0.1785, 0.7748], ["Ti", 0.0484, 0.2348, 0.5863], ["Ti", 0.442, 0.1312, 0.6925], ["Ti", 0.3138, 0.3368, 0.5319], ["O", 0.2686, 0.8931, 0.7411], ["O", 0.1175, 0.6241, 0.4465], ["O", 0.2031, 0.6458, 0.7734], ["O", 0.7762, 0.3277, 0.7903], ["Ti", 0.8251, 0.7781, 0.6015], ["O", 0.6194, 0.1218, 0.4429], ["O", 0.4131, 0.7558, 0.8001], ["O", 0.6883, 0.3115, 0.9553], ["O", 0.8788, 0.8815, 0.9833], ["O", 0.0792, 0.9497, 0.6927], ["O", 0.7117, 0.8391, 0.7734], ["Ti", 0.3076, 0.3857, 0.6338], ["O", 0.1249, 0.117, 0.4445], ["O", 0.499, 0.9082, 0.5534], ["Al", 0.401, 0.2806, 0.7684], ["O", 0.9352, 0.8351, 0.5569], ["O", 0.8417, 0.6584, 0.882], ["Ti", 0.07, 0.7632, 0.8069], ["O", 0.2249, 0.9511, 0.9523], ["O", 0.4827, 0.3415, 0.8923], ["O", 0.9487, 0.4699, 0.4785], ["O", 0.3565, 0.1317, 0.7476], ["O", 0.5192, 0.2931, 0.7297], ["O", 0.5651, 0.4779, 0.8072], ["O", 0.6389, 0.1053, 0.6026], ["O", 0.6916, 0.4888, 0.882], ["O", 0.1991, 0.8847, 0.6211], ["Ti", 0.2591, 0.0128, 0.7826], ["O", 0.5184, 0.8615, 0.8749], ["O", 0.4894, 0.1882, 0.9614], ["Al", 0.5894, 0.4291, 0.5317], ["O", 0.7279, 0.2538, 0.8829], ["O", 0.0702, 0.1908, 0.6499], ["Ti", 0.6901, 0.6366, 0.9185], ["O", 0.3606, 0.7369, 0.6919], ["O", 0.7791, 0.2775, 0.4741], ["O", 0.6226, 0.6367, 0.9844], ["O", 0.901, 0.8202, 0.8217], ["O", 0.2867, 0.7852, 0.4707], ["O", 0.5161, 0.7159, 0.6232], ["Ti", 0.1125, 0.8678, 0.571], ["Al", 0.901, 0.5562, 0.8437], ["O", 0.7919, 0.525, 0.9547], ["O", 0.071, 0.7402, 0.9604], ["O", 0.1409, 0.7102, 0.5635], ["Al", 0.2684, 0.6154, 0.5591], ["O", 0.3085, 0.5555, 0.6113], ["O", 0.6568, 0.1008, 0.811], ["Ti", 0.7707, 0.9608, 0.8038], ["Ti", 0.3294, 0.7395, 0.7533], ["Ti", 0.996, 0.034, 0.6469], ["O", 0.2619, 0.4878, 0.5264], ["O", 0.2895, 0.5776, 0.9516], ["O", 0.7825, 0.7882, 0.4702]]}, "structure_after_r2scan": {"lattice_angstrom": [[10.88, 0.0, 0.0], [0.0, 10.88, 0.0], [0.0, 0.0, 31.59]], "sites_fractional": [["Si", 0.0257, 0.0115, 0.4317], ["Si", 0.2278, 0.2229, 0.4337], ["Si", 0.0115, 0.5178, 0.4351], ["Si", 0.2256, 0.7161, 0.431], ["Si", 0.5141, 0.0184, 0.4311], ["Si", 0.7277, 0.218, 0.4318], ["Si", 0.5404, 0.5072, 0.4353], ["Si", 0.7311, 0.7275, 0.4269], ["Si", 0.1211, 0.3721, 0.3924], ["Si", 0.3727, 0.1254, 0.3887], ["Si", 0.1283, 0.8677, 0.3883], ["Si", 0.378, 0.6084, 0.393], ["Si", 0.6314, 0.3675, 0.388], ["Si", 0.8755, 0.1159, 0.3899], ["Si", 0.6201, 0.8739, 0.3882], ["Si", 0.8773, 0.6204, 0.3873], ["Si", 0.9974, 0.2486, 0.3466], ["Si", 0.2504, 0.9977, 0.3451], ["Si", 0.9986, 0.7498, 0.3445], ["Si", 0.2489, 0.494, 0.3468], ["Si", 0.498, 0.2506, 0.345], ["Si", 0.7491, 0.9965, 0.345], ["Si", 0.4939, 0.7442, 0.3466], ["Si", 0.751, 0.4967, 0.3444], ["Si", 0.125, 0.125, 0.3013], ["Si", 0.375, 0.375, 0.3013], ["Si", 0.125, 0.625, 0.3013], ["Si", 0.375, 0.875, 0.3013], ["Si", 0.625, 0.125, 0.3013], ["Si", 0.875, 0.375, 0.3013], ["Si", 0.625, 0.625, 0.3013], ["Si", 0.875, 0.875, 0.3013], ["Si", 0.0, 0.0, 0.2583], ["Si", 0.25, 0.25, 0.2583], ["Si", 0.0, 0.5, 0.2583], ["Si", 0.25, 0.75, 0.2583], ["Si", 0.5, 0.0, 0.2583], ["Si", 0.75, 0.25, 0.2583], ["Si", 0.5, 0.5, 0.2583], ["Si", 0.75, 0.75, 0.2583], ["Si", 0.125, 0.375, 0.2152], ["Si", 0.375, 0.125, 0.2152], ["Si", 0.125, 0.875, 0.2152], ["Si", 0.375, 0.625, 0.2152], ["Si", 0.625, 0.375, 0.2152], ["Si", 0.875, 0.125, 0.2152], ["Si", 0.625, 0.875, 0.2152], ["Si", 0.875, 0.625, 0.2152], ["Si", 0.0, 0.25, 0.1722], ["Si", 0.25, 0.0, 0.1722], ["Si", 0.0, 0.75, 0.1722], ["Si", 0.25, 0.5, 0.1722], ["Si", 0.5, 0.25, 0.1722], ["Si", 0.75, 0.0, 0.1722], ["Si", 0.5, 0.75, 0.1722], ["Si", 0.75, 0.5, 0.1722], ["Si", 0.125, 0.125, 0.1291], ["Si", 0.375, 0.375, 0.1291], ["Si", 0.125, 0.625, 0.1291], ["Si", 0.375, 0.875, 0.1291], ["Si", 0.625, 0.125, 0.1291], ["Si", 0.875, 0.375, 0.1291], ["Si", 0.625, 0.625, 0.1291], ["Si", 0.875, 0.875, 0.1291], ["Si", 0.9945, 0.0067, 0.085], ["Si", 0.2431, 0.2538, 0.0834], ["Si", 0.002, 0.5013, 0.0833], ["Si", 0.2483, 0.7533, 0.0857], ["Si", 0.4966, 0.0031, 0.0843], ["Si", 0.7509, 0.2504, 0.084], ["Si", 0.5026, 0.4988, 0.0879], ["Si", 0.7509, 0.7528, 0.0867], ["Si", 0.1277, 0.3883, 0.0345], ["Si", 0.3632, 0.1214, 0.0405], ["Si", 0.1226, 0.8825, 0.0435], ["Si", 0.3821, 0.6281, 0.0463], ["Si", 0.6218, 0.3747, 0.0424], ["Si", 0.8751, 0.1331, 0.0366], ["Si", 0.6328, 0.8817, 0.0429], ["Si", 0.8821, 0.6382, 0.0421], ["Si", 0.0223, 0.2377, 0.9916], ["Si", 0.2161, 0.0166, 0.9944], ["Si", 0.9883, 0.7839, 0.9972], ["Si", 0.2911, 0.4997, 0.996], ["Si", 0.4695, 0.2701, 0.0025], ["Si", 0.7718, 0.9804, 0.9961], ["Si", 0.5239, 0.736, 0.0047], ["Si", 0.7317, 0.5289, 0.0066], ["O", 0.7209, 0.8944, 0.6221], ["O", 0.3942, 0.7081, 0.5434], ["O", 0.3459, 0.0157, 0.6723], ["O", 0.8248, 0.5956, 0.622], ["O", 0.1336, 0.0997, 0.7914], ["O", 0.0119, 0.0597, 0.588], ["Al", 0.7058, 0.0409, 0.6477], ["Al", 0.7308, 0.4338, 0.7828], ["Ti", 0.2166, 0.4612, 0.8012], ["O", 0.4622, 0.7827, 0.9611], ["O", 0.3832, 0.9836, 0.8275], ["O", 0.0865, 0.3461, 0.8165], ["O", 0.7601, 0.0001, 0.5232], ["Ti", 0.8118, 0.3539, 0.9234], ["O", 0.4231, 0.2179, 0.8273], ["O", 0.9782, 0.2834, 0.9423], ["O", 0.4473, 0.9662, 0.4737], ["Al", 0.1648, 0.8253, 0.9198], ["O", 0.7013, 0.0181, 0.9515], ["Al", 0.8376, 0.7169, 0.7715], ["O", 0.0512, 0.8465, 0.8782], ["O", 0.4773, 0.5153, 0.6866], ["Al", 0.3495, 0.3092, 0.8681], ["O", 0.9364, 0.8356, 0.6446], ["O", 0.3274, 0.458, 0.8444], ["Ti", 0.5464, 0.4683, 0.8641], ["O", 0.1289, 0.7239, 0.6863], ["O", 0.5529, 0.0688, 0.8951], ["Ti", 0.2417, 0.8805, 0.6796], ["O", 0.1913, 0.3847, 0.67], ["O", 0.996, 0.7699, 0.7631], ["O", 0.5822, 0.5581, 0.5635], ["O", 0.8745, 0.0698, 0.7944], ["O", 0.8226, 0.5676, 0.7989], ["O", 0.594, 0.0688, 0.6861], ["O", 0.2997, 0.7662, 0.8902], ["Al", 0.8035, 0.4318, 0.6036], ["O", 0.2116, 0.2586, 0.8881], ["Al", 0.4149, 0.6361, 0.6569], ["O", 0.1237, 0.131, 0.9821], ["O", 0.2176, 0.8339, 0.8097], ["O", 0.2969, 0.3639, 0.7667], ["Ti", 0.8771, 0.8187, 0.8877], ["O", 0.2832, 0.2667, 0.4798], ["Ti", 0.5739, 0.3886, 0.6897], ["O", 0.7011, 0.4113, 0.6483], ["Ti", 0.5503, 0.7153, 0.5708], ["O", 0.222, 0.2884, 0.5864], ["O", 0.7763, 0.9509, 0.8718], ["O", 0.0591, 0.6105, 0.8331], ["Ti", 0.0363, 0.3213, 0.6798], ["O", 0.7174, 0.7775, 0.5582], ["O", 0.2346, 0.9334, 0.5397], ["O", 0.4639, 0.3336, 0.553], ["O", 0.9879, 0.2785, 0.5377], ["O", 0.9392, 0.3404, 0.6182], ["Ti", 0.8613, 0.878, 0.509], ["O", 0.9427, 0.4646, 0.6911], ["O", 0.9768, 0.9518, 0.4765], ["Al", 0.6323, 0.9236, 0.9039], ["Al", 0.8727, 0.3567, 0.5082], ["O", 0.9417, 0.422, 0.8794], ["Al", 0.789, 0.1852, 0.8352], ["O", 0.0166, 0.2599, 0.7334], ["O", 0.6285, 0.6277, 0.4422], ["O", 0.5357, 0.4444, 0.4818], ["Al", 0.3954, 0.8242, 0.8451], ["O", 0.9584, 0.1793, 0.8542], ["O", 0.378, 0.3806, 0.9866], ["Ti", 0.8053, 0.5401, 0.6848], ["Ti", 0.3675, 0.867, 0.5127], ["O", 0.8549, 0.0743, 0.664], ["Ti", 0.9971, 0.7922, 0.7012], ["Al", 0.3922, 0.6791, 0.9262], ["Ti", 0.0505, 0.289, 0.8809], ["O", 0.5248, 0.6102, 0.9011], ["O", 0.7203, 0.7893, 0.9239], ["O", 0.7032, 0.4613, 0.7272], ["Al", 0.5071, 0.0812, 0.8429], ["O", 0.435, 0.2801, 0.6569], ["O", 0.838, 0.6839, 0.7133], ["Ti", 0.6569, 0.9656, 0.5674], ["O", 0.7586, 0.4008, 0.5496], ["Al", 0.6393, 0.1659, 0.9308], ["Ti", 0.0039, 0.2121, 0.7886], ["Ti", 0.043, 0.228, 0.5868], ["Ti", 0.4473, 0.1304, 0.6931], ["Ti", 0.3114, 0.3334, 0.5322], ["O", 0.2669, 0.9001, 0.7398], ["O", 0.1159, 0.6226, 0.4468], ["O", 0.22, 0.6022, 0.7677], ["O", 0.82, 0.3058, 0.7984], ["Ti", 0.8334, 0.7679, 0.6038], ["O", 0.6188, 0.1197, 0.4444], ["O", 0.4253, 0.734, 0.7975], ["O", 0.7385, 0.2715, 0.9626], ["O", 0.8837, 0.8859, 0.9809], ["O", 0.0736, 0.9489, 0.6984], ["O", 0.7292, 0.8382, 0.7703], ["Ti", 0.308, 0.3702, 0.6312], ["O", 0.1256, 0.117, 0.4453], ["O", 0.5097, 0.8987, 0.5527], ["Al", 0.4191, 0.2637, 0.7732], ["O", 0.9463, 0.8221, 0.5598], ["O", 0.85, 0.6498, 0.887], ["Ti", 0.0645, 0.7706, 0.8196], ["O", 0.2305, 0.9414, 0.9503], ["O", 0.4866, 0.3463, 0.8938], ["O", 0.9459, 0.4691, 0.4778], ["O", 0.3724, 0.1176, 0.7504], ["O", 0.5288, 0.2804, 0.7324], ["O", 0.5882, 0.4336, 0.8092], ["O", 0.6511, 0.1012, 0.5995], ["O", 0.704, 0.4739, 0.8861], ["O", 0.1694, 0.9143, 0.6271], ["Ti", 0.2686, 0.011, 0.7834], ["O", 0.5411, 0.8473, 0.8665], ["O", 0.5136, 0.195, 0.9626], ["Al", 0.5898, 0.4248, 0.5336], ["O", 0.7368, 0.2313, 0.8864], ["O", 0.0792, 0.178, 0.6516], ["Ti", 0.6956, 0.6221, 0.9216], ["O", 0.3544, 0.7409, 0.6942], ["O", 0.7801, 0.2723, 0.4753], ["O", 0.6274, 0.6292, 0.9852], ["O", 0.8837, 0.8022, 0.8274], ["O", 0.2839, 0.779, 0.4729], ["O", 0.514, 0.72, 0.6256], ["Ti", 0.1203, 0.8655, 0.5743], ["Al", 0.9123, 0.5496, 0.8476], ["O", 0.7916, 0.5069, 0.958], ["O", 0.0563, 0.7471, 0.9529], ["O", 0.1622, 0.7095, 0.5762], ["Al", 0.2829, 0.61, 0.5657], ["O", 0.3295, 0.5427, 0.6174], ["O", 0.6523, 0.0874, 0.8168], ["Ti", 0.7664, 0.9512, 0.8088], ["Ti", 0.3124, 0.7346, 0.7583], ["Ti", 0.0023, 0.0235, 0.6481], ["O", 0.2596, 0.4856, 0.5325], ["O", 0.2908, 0.5785, 0.952], ["O", 0.7926, 0.7781, 0.4707]]}, "definitions": "The barrier for holes is the channel's valence edge less the insulator's, and that for electrons is the insulator's conduction edge less the channel's. By our own rule, the glass's valence edge passes over one filled level for every 20 anions, which in oxides usually puts it 0.2 to 0.7 eV under the highest, and with nitrogen can put it further. Its conduction edge passes over up to as many empty levels that are spread over fewer than ten atoms.", "notes_on_the_results": {"why_null": "Most of this design's stacks have no gap, so charge can cross their interfaces and pin the line-up. The mean barriers are left null, as are those of each stack with no gap."}, "run_times": ["r²SCAN and HSE06 on the channel's crystal in our DFT code (8 atoms): 26 s on 16 vCPUs (Intel Xeon).", "melt, quench and vibrations of the glass with PET-MAD, 6 runs (112 atoms): 2,667 to 2,996 s each on 4 vCPUs (AMD EPYC).", "r²SCAN relaxation of the glass in our DFT code, 6 runs (112 atoms): 187 to 575 s each on 16 vCPUs (AMD EPYC, Intel Xeon).", "levels of the glass in our DFT code, once with HSE06 and twice with dielectric-dependent PBE0, 6 runs (112 atoms): 313 to 1,207 s each on 16 vCPUs (AMD EPYC, Intel Xeon).", "melt and quench of the insulator on the channel with PET-MAD, 10 runs (230 atoms): 510 to 1,235 s each on 16 vCPUs (AMD EPYC, Intel Xeon).", "r²SCAN relaxation of the stack in our DFT code, 10 runs (230 atoms): 140 to 668 s each on 16 vCPUs (AMD EPYC, Intel Xeon)."]}